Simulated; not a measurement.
{"formula": "CsAgF3", "space_group": "I4/mcm", "property": "surface energy and band edges", "of": {"face": "(1 0 1)", "termination": "half a plane of CsF, with F at 0.11 Å beneath it as cut"}, "method": {"name": "r²SCAN on a slab, with HSE06 for the band edges that are marked so", "program": "dft", "known_error": "Magnets with a gap are untested, and on ten faces of other crystals ionisation energies were on average 0.8 eV too low in r²SCAN and 0.4 eV off in HSE06, and up to 1.7 and 1.1 too low."}, "notes": ["The slab was started in the crystal's magnetic order, and no other was tried at the face.", "The band edges given are the crystal's own.", "The surface stress is rough: in our test on one face of a metal, it went from 0.8 to 1.9 N/m with the mesh and the thickness.", "The moments are sizes, for each element's outermost atoms, however deep those lie. Each is within a sphere whose radius is about 0.4 of its atom's shortest bond, so a change in that bond at the face changes the value by that alone.", "The cut leaves half of one plane on each side, and a face that ends in a whole plane can have very different values.", "The cut breaks 23.1 Cs–F (3.14 to 3.23 Å) and 8.7 Ag–F (2.15 to 2.48 Å) bonds per nm², for the two new faces together.", "The slab's atoms weren't shaken in DFT, so any distortion that orders the orbitals at the face may have been missed. In our tests with a U on six faces whose ions have a choice of orbitals, shaking lowered two surface energies, by 12 and 23%.", "The slab is bare and stoichiometric. A learned potential (PET-OMat) chose its cut and starting positions, from which r²SCAN relaxed it, with its middle held. A reconstruction may have been missed.", "The remaining notes are on the crystal's structure and ground state.", "r²SCAN can choose the wrong magnetic order, or give one to a crystal that really has none."], "caution": "Some of these results are doubtful; see the notes after them.", "structure": {"cell": {"a": 6.451, "c": 8.585}, "sites": [["Cs", "4a", 0, 0, 0.25], ["Ag", "4d", 0, 0.5, 0], ["F", "4b", 0, 0.5, 0.25], ["F", "8h", 0.2279, 0.7279, 0]], "relaxed_in": "r²SCAN", "starting_structure": "a measured one from the Crystallography Open Database", "slab": {"atoms": 60, "thickness_A": 15.5, "surface_cell": {"a": 6.45, "b": 10.74, "gamma": 90.0}}}, "values": {"surface_energy_J_per_m2": 0.47, "ionisation_energy_eV": 5.88, "electron_affinity_eV": 5.66, "ionisation_energy_hse06_eV": 7.0, "electron_affinity_hse06_eV": 5.03, "work_function_eV": 5.88, "gap_at_face_eV": 0.0, "tensile_surface_stress_averaged_over_directions_N_per_m": 0.0, "outer_atoms_move_out_from_slab_middle_A": {"F": -0.16, "Cs": 0.02}, "moment_within_spheres_of_topmost_atoms_μB": {"Ag": 0.27}, "their_moment_within_spheres_in_the_crystal_μB": {"Ag": 0.42}}, "ground_state": {"method": "r²SCAN", "program": "dft", "energy_above_hull_meV_per_atom": 0, "magnetic_order": "antiferromagnetic"}, "notes_on_the_results": {"notes": ["The slab has no gap. That may be because its faces have states of their own, but also because its d or f electrons have filled other orbitals than in the crystal, so all its values are doubtful.", "HSE06 was run on a mesh that is coarse for a slab with no gap, so its band edges are less sure.", "Another cut of this face gives 0.48 J/m².", "The remaining notes are on the crystal's structure and ground state.", "Without a U, the gap in r²SCAN of a compound with moments on an open d shell can be several times too narrow."]}, "run_times": {"this_property": ["The learned potential PET-OMat, first guess at the structure, which DFT may not use (20 atoms): 9 s on 4 vCPUs (AMD EPYC).", "The learned potential PET-OMat, screening and relaxations of candidate slabs, 4 runs: from 41 s (at most 96 atoms, 1 face) to 5.8 min (at most 96 atoms, 8 faces) on 16 vCPUs, summing to 13 min.", "r²SCAN relaxation in a fixed cell, 12 runs (spin-polarised, cell with vacuum): from 57 s (60 atoms, 9 k-points, 4 steps) to 8.4 min (40 atoms, 24 k-points, 5 steps) on 16 vCPUs, summing to 39 min.", "r²SCAN single point, 15 runs (spin-polarised): from 10 s (20 atoms, 128 k-points) to 9.5 min (60 atoms, 54 k-points, cell with vacuum) on 16 vCPUs (AMD EPYC), summing to 41 min.", "r²SCAN single point with band energies, 3 runs (spin-polarised, cell with vacuum): from 2.3 min (60 atoms, 20 k-points, bands at 16 k-points) to 8.9 min (60 atoms, 54 k-points, bands at 17 k-points) on 16 vCPUs (AMD EPYC), summing to 16 min.", "r²SCAN single point with band energies, 2 runs (20 atoms, bands at 1 k-point, spin-polarised): 16 s (32 k-points) and 19 s (64 k-points) on 4 vCPUs (AMD EPYC).", "HSE06 single point with band energies (20 atoms, 32 k-points, bands at 2 k-points, spin-polarised): 50 s on 16 vCPUs (AMD EPYC).", "HSE06 single point, 4 runs (spin-polarised, cell with vacuum): from 1.9 min (40 atoms, 6 k-points) to 6.1 min (40 atoms, 8 k-points) on 16 vCPUs (AMD EPYC), summing to 18 min.", "Together these used 34 vCPU-hours.", "These runs were for 4 cuts of its faces together."]}}